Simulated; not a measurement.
{"formula": "Zn4FeSe5", "space_group": "Cm", "property": "electric field gradients and quadrupole couplings", "method": {"name": "r²SCAN", "program": "dft", "known_error": "In our tests on 74 crystals, none a known magnet or with a U, 83 quadrupole couplings lay typically 10% from the measured ones, but small ones can be far off, and in four salts with nearly degenerate d orbitals Fe's Mössbauer splittings were mostly 1.6 to 3 times too large."}, "notes": ["The gradients are for atoms at rest. Vzz is the tensor's principal value of largest size. A coupling is the size of eQVzz/h, for the isotope's tabulated quadrupole moment Q (Stone, IAEA, INDC(NDS)-0833, 2021). A site's number counts its element's sites in the structure's order.", "The gradients are those of the magnetic state, whose order, uneven filling of the orbitals or slight distortion can give a site a gradient or an asymmetry that the structure's symmetry forbids. Where it makes a site's atoms differ, the largest is given. An NQR line leaves out the hyperfine field of that order, which would split it.", "The remaining notes are on the crystal's structure and ground state.", "r²SCAN can choose the wrong magnetic order, or give one to a crystal that really has none."], "caution": "Some of these results are doubtful; see the notes after them.", "values": {"sites": {"Zn1": {"Vzz_1e21_V_per_m2": -0.23, "asymmetry": 0.96, "Vzz_axis": "at 16° to its shortest bond (to Se)", "isotope": "67Zn", "quadrupole_coupling_size_MHz": 0.671, "highest_NQR_line_MHz": 0.179}, "Zn2": {"Vzz_1e21_V_per_m2": 0.31, "asymmetry": 0.33, "Vzz_axis": "at 56° to its shortest bond (to Se)", "isotope": "67Zn", "quadrupole_coupling_size_MHz": 0.926, "highest_NQR_line_MHz": 0.272}, "Zn3": {"Vzz_1e21_V_per_m2": -0.27, "asymmetry": 0.54, "Vzz_axis": "at 32° to its shortest bond (to Se)", "isotope": "67Zn", "quadrupole_coupling_size_MHz": 0.807, "highest_NQR_line_MHz": 0.23}, "Zn4": {"Vzz_1e21_V_per_m2": 0.173, "asymmetry": 0.61, "Vzz_axis": "at 28° to its shortest bond (to Se)", "isotope": "67Zn", "quadrupole_coupling_size_MHz": 0.512, "highest_NQR_line_MHz": 0.144}, "Fe": {"Vzz_1e21_V_per_m2": 17.0, "asymmetry": 0.11}, "Se1": {"Vzz_1e21_V_per_m2": -4.38, "asymmetry": 0.24}, "Se2": {"Vzz_1e21_V_per_m2": 3.57, "asymmetry": 0.18}, "Se3": {"Vzz_1e21_V_per_m2": -0.4, "asymmetry": 0.67}, "Se4": {"Vzz_1e21_V_per_m2": 0.67, "asymmetry": 0.6}, "Se5": {"Vzz_1e21_V_per_m2": -4.36, "asymmetry": 0.18}}}, "structure": {"cell": {"a": 13.308, "b": 4.005, "c": 9.825, "beta": 119.6}, "sites": [["Zn", "2a", 0, 0, 0], ["Zn", "2a", 0.1999, 0, 0.7983], ["Zn", "2a", 0.3999, 0, 0.5999], ["Zn", "2a", 0.6009, 0, 0.3998], ["Fe", "2a", 0.7991, 0, 0.1976], ["Se", "2a", 0, 0, 0.2493], ["Se", "2a", 0.2002, 0, 0.0491], ["Se", "2a", 0.4001, 0, 0.8496], ["Se", "2a", 0.5996, 0, 0.649], ["Se", "2a", 0.8001, 0, 0.4489]], "relaxed_in": "r²SCAN", "starting_structure": "a guess, made by putting other elements into another crystal's structure, and relaxing or resizing it with learned potentials"}, "ground_state": {"method": "r²SCAN", "program": "dft", "energy_above_hull_meV_per_atom": 33, "magnetic_order": "antiferromagnetic"}, "notes_on_the_results": {"notes": ["Where the asymmetry is near 1, Vzz's sign and axis say little.", "The remaining notes are on the crystal's structure and ground state.", "In its magnetic order, a distortion strains the crystal by up to 0.7% and shifts atoms by up to 0.02 Å, which is averaged out in the structure that is given.", "Without a U, the gap in r²SCAN of a compound with moments on an open d shell can be several times too narrow."]}, "run_times": {"this_property": ["r²SCAN single point with electric field gradients (20 atoms, 96 k-points, spin-polarised): 84 s on 16 vCPUs (AMD EPYC)."]}}